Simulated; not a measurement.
{"formula": "SiSe2", "space_group": "P2_1/c", "property": "point defect", "of": {"defect": "interstitial Se"}, "method": {"name": "r²SCAN+rVV10 supercell at one k-point, searched from several starting structures in PBEsol, corrected for its size, and set against HSE06's band edges", "program": "VASP 6.6.1, with our DFT code for the band edges and the permittivity, and pydefect 0.10.1 for the correction", "known_error": "This sort of defect wasn't checked systematically, but donors' levels deeper than 0.1 eV were 0.4 eV from measured ones on average, and anion vacancies' 0.6 eV; formation energies were 0.5 eV off for Schottky and Frenkel pairs, nearly all in halides, and a like calculation of neutral oxygen vacancies was 0.8 eV off."}, "notes": ["Charges from +2 to −2 were calculated, in a supercell of 72 atoms whose images lie 9.6 Å apart. There, at one mean-value k-point, away from Γ, VASP relaxed 19 defect structures with PBEsol, and then, with r²SCAN+rVV10, the best at each charge that the defect held. A relaxation stops, often at its first step in the second functional, once it is predicted to gain under 4 meV more in the first or 8 meV in the second, and that gain is counted. One that runs out of steps may have up to 50 meV left. The size correction (after Kumagai and Oba) uses a static permittivity of 5.0 to 7.2 by axis.", "Each charge's spin was chosen in PBEsol, at a k-point that splits degenerate levels, so a higher one may be the true one. Only its likeliest places were calculated, so a lower one may have been missed. Only the nearest neighbours are listed, so longer bonds may be left out. HSE06 often makes so wide a gap too narrow, by a few tenths of an eV or, in the widest, by over 2 eV, so levels may lie further from one edge or both than is given, and one just inside the true gap may be missed. The edges' error also passes into the formation energies of charged states, and of those with a shallow or localised carrier.", "The remaining notes are on the crystal's structure and ground state.", "The gap in r²SCAN+rVV10 is typically 20 to 30% too narrow, by our tests."], "caution": "Some of these results are doubtful; see the notes after them.", "values": {"host_band_gap_eV": 3.24, "stable_charges": [1, 0, -2], "further_charges_may_be_stable": true, "transition_levels": [{"charges": "+1/0", "above_valence_band_eV": 0.51, "below_conduction_band_eV": 2.74}, {"charges": "0/-2", "above_valence_band_eV": 2.95, "below_conduction_band_eV": 0.29}], "formation_energy_with_fermi_level_at_valence_band_top_eV": {"+2": 0.48, "+1": 0.37, "0": 0.88, "-1": 3.88, "-2": 6.79}, "formation_energy_with_fermi_level_in_mid_gap_eV": 0.88, "growth_for_these_energies": {"favours_the_defect": "most", "chemical_potentials_from_elements_at_0_K_eV": {"Se": 0.0}, "in_equilibrium_with": ["elemental Se"]}, "opposite_growth": {"chemical_potentials_from_elements_at_0_K_eV": {"Se": -0.75}, "in_equilibrium_with": ["elemental Si"], "adds_to_formation_energy_eV": 0.75}, "unpaired_electrons": {"+1": 1, "0": 0, "-2": 0}, "capture_of_a_carrier": {"charge_before": 1, "captures": "electron", "zero_phonon_line_eV": 2.74, "relaxation_energy_eV": 0.2, "mean_phonon_energy_meV": 38, "huang_rhys_factor": 5.2, "classical_barrier_to_nonradiative_capture_eV": 8.06, "emission_peak_if_radiative_eV": 2.54, "emission_width_at_300_K_eV": 0.26}}, "structure": {"cell": {"a": 6.302, "b": 16.984, "c": 6.173, "beta": 100.23}, "sites": [["Si", "4e", 0.1231, 0.0644, 0.1221], ["Si", "4e", 0.3649, 0.1951, 0.3578], ["Se", "4e", 0.0084, 0.0488, 0.7524], ["Se", "4e", -0.0024, 0.6809, 0.2584], ["Se", "4e", 0.4929, 0.1918, 0.7288], ["Se", "4e", 0.4856, 0.0778, 0.2434]], "relaxed_in": "r²SCAN+rVV10", "starting_structure": "a calculated one from the Materials Cloud three-dimensional crystals database, as copied in the data set Massive Atomic Diversity"}, "ground_state": {"method": "r²SCAN+rVV10", "program": "our DFT code", "energy_above_hull_meV_per_atom": 0, "magnetic_order": "none"}, "notes_on_the_results": {"notes": ["Aligned by the mean electrostatic potential, HSE06's valence-band top lies 0.34 eV below r²SCAN+rVV10's, and its conduction-band bottom 0.26 eV above r²SCAN+rVV10's, whose gap is 2.64 eV with the supercell's settings. Unless it is said below, a deep level stays put while those edges move, so its depth changes by that edge's shift.", "The level (0/−2) takes more than one electron at once, but there the charge −1 lies 0.04 eV higher, so near that a negative U isn't shown.", "At a charge of −2, it has 2 Si at 2.28 to 2.37 Å, and 3 Se atoms have moved 0.9 to 1.1 Å away from it. At a charge of 0, it has 1 Si at 2.23 Å and 1 Se at 2.35 Å, and 2 Se atoms have moved 0.7 to 0.9 Å away from it. At a charge of +1, with one unpaired electron and 54% of the atoms' spin on two Se, it has 1 Si at 2.29 Å and 1 Se at 2.30 Å, and one Se atom has moved 0.9 Å away from it.", "At a charge of +2 it or the atoms near it can rearrange, but the best such structure that was found misses being stable by 0.11 eV where it comes nearest: it has 3 Se at 2.40 to 2.75 Å.", "At a charge of +1 the defect can capture an electron from the conduction-band bottom, which frees 2.74 eV. The atoms then move, by 3.1 amu^½ Å in mass-weighted distance, and give 0.20 eV to phonons, so the emission peaks at 2.54 eV. Of that relaxation, 0.04 eV is the correction for the cell's size, mostly for the ions' polarisation beyond it. The motion and its forces are only those within the cell. By the forces that set off that motion, the phonons' mean energy is 38 meV, and so the Huang–Rhys factor is 5.2. That makes the band 0.21 eV wide at half its height in the cold, and 0.26 eV at 300 K. The two states' parabolas cross 8.1 eV up, which is the classical barrier to capture without light. Any error in HSE06's gap passes into these energies. Stiff modes rule the phonons' mean energy, so the Huang–Rhys factor is a lower bound. In our tests in GaN, this method's emission peaks were 0.15 to 0.9 eV too low.", "That near the conduction-band bottom, and at so high a charge, (0/−2) may not lie in the gap at all, given the error of the correction for the cell's size."]}, "run_times": {"this_property": ["Our DFT code, r²SCAN single point, 2 runs (24 atoms): 21 s (16 k-points) and 58 s (64 k-points) on 4 vCPUs (Intel Xeon 6975P-C).", "Our DFT code, r²SCAN single point with band energies, 4 runs (24 atoms): from 17 s (30 k-points, bands at 4 k-points) to 80 s (16 k-points, bands at 30 k-points) on 4 vCPUs, summing to 3.1 min.", "Our DFT code, HSE06 single point with band energies (24 atoms, 16 k-points, bands at 2 k-points): 3.0 min on 32 vCPUs (AMD EPYC).", "Our DFT code, r²SCAN DFPT Γ-point phonons, permittivity and Born charges with their ground state (24 atoms, 30 k-points, further k-points of its own for the field's response): 8 s on one H100 GPU.", "pydefect, finite-size charge corrections, 25 runs: 2 to 4 s each on 4 vCPUs (AMD EPYC), summing to 67 s.", "Its runs, timed or not, include those on the perfect crystal, and any on an element, but not those behind its hull of competing phases."]}}